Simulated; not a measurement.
{"material": "amorphous La₆₀Ta₄₀ oxide", "nominal_atomic_percent": {"La": 20.69, "O": 65.52, "Ta": 13.79}, "how_its_cells_were_made": "The learned potential PET-MAD-S 1.6 cooled 6 melts of about 99 atoms (starting temperature 4200 to 4400 K) at 91 to 97 K/ps, with its pressure corrected to DFT's, to 45% of their starting temperature, and then to 300 K in a few ps. VASP, in r²SCAN+rVV10 without spin, then relaxed each glass's atoms and volume at 0 K. Springs kept the hot anions from pairing. So fast a quench leaves more disorder than a real glass has, and the composition may really crystallise or unmix.", "cell": "Number 2 of 6. One cell's values scatter about the glass's.", "atoms_in_the_cell": {"La": 21, "O": 64, "Ta": 13}, "structure": {"method": "A learned potential's quench, last relaxed in r²SCAN+rVV10 by our DFT code.", "cubic_cell_side_angstrom": 11.396, "positions_angstrom": {"La": [[2.92, 7.56, 2.51], [10.78, 7.67, 2.98], [10.93, 5.31, 6.74], [2.75, 0.14, 8.44], [6.43, 3.09, 9.32], [10.23, 0.34, 8.49], [0.81, 5.27, 11.1], [9.71, 0.25, 3.47], [1.11, 4.31, 3.28], [4.73, 9.22, 5.96], [7.43, 0.92, 0.68], [8.78, 4.74, 3.61], [8.43, 8.7, 5.82], [4.76, 9.33, 11.23], [2.5, 0.41, 2.68], [5.33, 3.65, 2.32], [6.74, 8.15, 2.55], [1.14, 9.93, 11.27], [0.71, 9.71, 5.75], [2.45, 7.63, 8.45], [7.5, 6.88, 9.51]], "O": [[8.44, 7.15, 3.59], [4.19, 2.13, 9.15], [7.75, 0.95, 8.2], [2.92, 0.96, 0.1], [5.41, 2.4, 0.1], [9.25, 7.03, 7.5], [7.1, 4.97, 8.24], [5.02, 11.29, 7.44], [6.79, 2.81, 6.5], [1.29, 2.75, 1.38], [0.37, 3.38, 5.51], [3.56, 7.09, 6.32], [0.17, 6.69, 9.33], [8.61, 4.67, 5.97], [3.66, 4.31, 0.63], [5.78, 10.42, 1.82], [9.87, 2.48, 7.4], [1.36, 8.65, 3.76], [9.07, 5.53, 10.82], [3.31, 5.29, 3.84], [10.67, 8.59, 0.71], [3.08, 9.67, 9.81], [9.28, 2.51, 4.46], [5.1, 7.39, 9.75], [0.44, 7.6, 6.91], [2.69, 6.66, 10.72], [0.5, 9.48, 9.04], [2.75, 9.66, 7.02], [7.37, 8.35, 0.2], [4.36, 4.71, 9.34], [0.4, 0.7, 10.28], [6.11, 11.04, 10.22], [4.59, 4.54, 6.66], [7.32, 0.99, 3.14], [2.93, 9.61, 1.33], [9.26, 8.46, 9.77], [7.63, 3.84, 1.72], [6.29, 6.66, 6.16], [10.03, 9.66, 7.27], [10.09, 9.44, 4.41], [4.86, 7.54, 4.03], [1.91, 5.1, 7.63], [8.77, 0.27, 5.82], [6.92, 9.27, 7.74], [10.76, 3.28, 10.86], [0.35, 0.09, 1.56], [9.05, 11.0, 10.68], [2.72, 2.31, 6.98], [0.65, 0.48, 4.43], [6.64, 9.86, 4.44], [4.73, 1.47, 2.73], [2.46, 2.33, 4.18], [6.1, 4.78, 4.4], [8.17, 2.62, 10.67], [8.58, 10.09, 1.86], [2.14, 3.44, 9.79], [10.29, 4.57, 1.79], [4.9, 7.06, 1.13], [0.82, 0.52, 7.06], [6.29, 5.18, 10.96], [9.69, 1.77, 1.35], [10.92, 5.72, 4.44], [4.08, 10.79, 4.29], [1.14, 6.22, 1.9]], "Ta": [[6.53, 10.97, 8.41], [9.09, 3.96, 0.36], [11.4, 1.7, 0.48], [10.62, 8.13, 8.43], [6.8, 4.81, 6.41], [4.57, 5.95, 10.93], [1.36, 1.86, 5.63], [3.19, 3.88, 8.04], [3.55, 2.59, 10.94], [8.58, 2.09, 6.15], [4.49, 5.99, 5.15], [9.02, 9.34, 0.16], [5.77, 11.33, 3.42]]}}, "density": {"method": "The volume that VASP's r²SCAN+rVV10 gave after the learned potential's quench.", "known_error": "It was 4% from the measured density (root mean square) in 45 oxide glasses and dense films.", "g_per_cm3": 7.06}, "thermal_conductivity": {"method": "Calculated by the harmonic theory of Allen and Feldman, in r²SCAN+rVV10 without spin, by our plane-wave PAW DFT code. That relaxed the cell's atoms again at its volume, to 0.003 eV/Å, and found its force constants by perturbation theory, at 500 eV and Γ. They were interpolated to 4×4×4 wavevectors, with the long-ranged forces of the Born charges. A mode's diffusivity sums its couplings to the others by the heat flux, and we gave that sum's delta function a Gaussian's standard deviation of 0.95 meV, which is four spacings of the lower half of the modes. The modes have Bose–Einstein statistics, and the structure is frozen at every temperature. Anharmonicity, the long free paths of sound waves, any electrons' heat and a film's interfaces are left out.", "known_error": "It usually reads low, and it failed its check on films. For about 55 bulk oxide glasses at room temperature, it gave a median 0.8 of the measured value, and 0.65 to 1.1 for eight in ten. About a quarter of those were measured as diffusivities, which we multiplied by our own heat capacities. For 19 oxide and nitride films the median was 0.8 too, but that range was 0.5 to 1.6, and it predicted the changes between one laboratory's films no better than assuming none. In–Zn and In–Ga–Zn oxides read 0.45 to 0.75, and no oxide of Hf or Zr could be checked. Other temperatures are nearly unchecked, and the cold values can be much lower still, as Si₃N₄'s was at 100 K.", "cautions": ["Some of these results are doubtful; see the notes after them."], "at_300_k_w_per_m_k": 0.68, "along_x_y_and_z_at_300_k_w_per_m_k": [0.711, 0.643, 0.686], "by_temperature_w_per_m_k": {"100 K": 0.383, "150 K": 0.501, "200 K": 0.583, "250 K": 0.64, "300 K": 0.68, "400 K": 0.729, "500 K": 0.756, "600 K": 0.771}, "notes_on_the_results": {"cautions": ["In this cell, the Bragg reflections are near or over our limit for a glass, so there may be some crystalline order."]}}, "dielectric_response": {"method": "Perturbation theory in r²SCAN+rVV10 by our DFT code, on a shifted 2×2×2 mesh, with the ions' part from the harmonic modes at Γ. One soft mode can dominate that part in a cell.", "known_error": "These weren't themselves checked against measurements. In 356 oxide cells both constants were a median 2% above those of a method in VASP, whose static constant erred by about 25% against measured oxides. That one was 1.6 to 1.8 times too high for five of nine films with much La or Zr, and only 0.4 to 0.6 of the four highest measured constants, those of Nb₂O₅, SrTa₂O₆, LaLuO₃ and a bismuth borate.", "electronic_dielectric_constant": 4.18, "static_dielectric_constant": 23.5, "mean_born_charges_e": {"La": 4.24, "O": -2.47, "Ta": 5.33}}, "run_times": ["r²SCAN+rVV10 relaxation, perturbation theory with a field and Allen–Feldman sums in our DFT code (98 atoms): 682 s on 16 vCPUs (AMD EPYC)."]}